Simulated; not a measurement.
{"formula": "Na2CaPuF8", "space_group": "I-4m2", "property": "magnetic ordering temperature, exchange couplings and magnons", "method": {"name": "r²SCAN+U (U = 1 eV on Pu) fit to collinear orders' energies, with a classical Monte Carlo", "program": "The DFT code and UppASD 6.0.2", "known_error": "Our tests had too few crystals with such spins to give its error."}, "notes": ["These values belong to the calculated collinear order, which may well not be the real one, and another order would have others.", "The couplings are from the energies of collinear orders, with the relaxed crystal held. 6 runs were made, in cells of up to 24 atoms. The k-meshes have 30 to 36 points. The order's distortion, which is averaged out of the structure, is left out of these runs too. It lowers the calculated order, so the model can understate that order's stability and its ordering temperature.", "The remaining notes are on the crystal's structure and ground state.", "r²SCAN+U can choose the wrong magnetic order, or give one to a crystal that really has none."], "caution": "The crystal's structure or ground state is in some doubt; see the notes after the results.", "values": {"curie_temperature_K": null}, "structure": {"cell": {"a": 5.443, "c": 10.847}, "sites": [["Na", "2a", 0, 0, 0], ["Na", "2c", 0, 0.5, 0.25], ["Ca", "2b", 0, 0, 0.5], ["Pu", "2d", 0, 0.5, 0.75], ["F", "16j", 0.2352, 0.2572, 0.6282]], "relaxed_in": "r²SCAN+U (U = 1 eV on Pu)", "starting_structure": "a calculated one from the Open Quantum Materials Database"}, "ground_state": {"method": "r²SCAN+U", "program": "dft", "energy_above_hull_meV_per_atom": 0, "magnetic_order": "ferromagnetic", "kind_of_order_is_decided_in_this_method": false}, "notes_on_the_results": {"notes": ["Because of the f moments of Pu, none of the figures below is given as a value.", "They are fitted to E = −Σ J e·e over pairs of unit vectors, so a positive J favours parallel spins. There are 3 couplings, out to 7.7 Å, which take in those of longer bonds. They have as many terms as there are energies, so nothing tests the fit. The spins are Pu 4.0 μB, by the orders' net moments. Spin–orbit coupling is left out, and the functional describes the f moments of Pu badly, so what follows may be far from the truth.", "No coupling reaches 0.01 meV, so its spins are as good as free, and there are no values.", "The remaining notes are on the crystal's structure and ground state.", "The ground state's moments on plutonium are the spins alone, without the orbital moments that spin–orbit coupling brings. The real moments on plutonium, and their order, may be quite different, or they may vanish.", "The magnetic order is undecided, since the lowest states are too close to rank with confidence.", "The gap depends on the order: in r²SCAN+U and on the same k-points, another state, with opposed spins and no net moment, has a gap that is 0.08 eV wider.", "An order of the f orbitals shifts atoms by up to 0.02 Å, which is averaged out in the structure that is given."]}, "run_times": {"this_property": ["r²SCAN+U single point, 6 runs (24 atoms, spin-polarised): from 2.3 min (36 k-points) to 5.4 min (30 k-points) on 4 vCPUs (Intel Xeon), summing to 22 min."]}}